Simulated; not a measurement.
{"formula": "Ba8RhAs3I4", "space_group": "R-3m", "property": "orbital make-up of the electronic states", "method": {"name": "r²SCAN+rVV10, with Löwdin's projections of the states", "program": "our DFT code", "known_error": "In our tests on 61 crystals, our DFT code and VASP agreed within 0.05 eV on a centre and 1 point on a share nine times in ten, but another choice of orbitals often changes a share by 10 to 60% of itself, and typically moves a centre by 0.1 eV, or by 0.3 for an early metal's d and 0.7 for a metal's p."}, "notes": ["Our DFT code projects the states on free atoms' orbitals, made orthogonal by Löwdin's method, and our own script averages over energy, so counts and shares are approximate.", "A shell's centre is the mean energy of the middle 80% of its filled states, over all its element's atoms, and its marks are the means around their 10% and 90% points. Its count includes its share of the bonds, so a formally empty shell has one too.", "Energies are from the valence-band top, and states are counted down to −12 eV, or −17 for Ba 5p, As 4s, As 4p and I 5p. A shell may have gaps between its marks, so its centre is a mean and needn't be a level. Weight in a distant band can pull a mark far out, and the centre too.", "The shares of the highest filled and the lowest empty state are means over any states that are degenerate with them. Those within 0.3 eV can differ, since a flatter band nearby can outweigh that state.", "The rest of the states lies in shells that aren't named, such as most elements' outer s, or in no orbital, as between the atoms. Most metals' empty p shells aren't projected on, so their neighbours' counts and shares take in part of that weight.", "The empty d shell of Ba is projected on for the shares, and not for the counts.", "The d shell of Ba is wide enough to take in part of the neighbours' states, so its weight in the filled states can be too high.", "These states are calculated without spin–orbit coupling, which would split Ba 5p and I 5p.", "The remaining notes are on the crystal's structure and ground state.", "In our tests on compounds of Rh, Ir, Pd, Pt or Au with oxygen or a halogen, the gap in r²SCAN+rVV10 was typically 30 to 50% narrower than HSE06's, which may itself be too wide."], "structure": {"cell": {"a": 9.475, "c": 24.789}, "sites": [["Ba", "6c", 0, 0, 0.2643], ["Ba", "18h", 0.162, 0.838, 0.0667], ["Rh", "3a", 0, 0, 0], ["As", "9e", 0.5, 0, 0], ["I", "3b", 0, 0, 0.5], ["I", "9d", 0.5, 0, 0.5]], "relaxed_in": "r²SCAN+rVV10", "starting_structure": "a calculated one from the Alexandria database"}, "values": {"filled_shells": {"Ba 5p": {"electrons_per_atom": 6.0, "centre_eV": -12.82, "lower_mark_eV": -13.2, "upper_mark_eV": -12.5}, "Rh 4d": {"electrons_per_atom": 9.2, "centre_eV": -0.38, "lower_mark_eV": -0.6, "upper_mark_eV": -0.2}, "As 4s": {"electrons_per_atom": 1.8, "centre_eV": -8.26, "lower_mark_eV": -9.7, "upper_mark_eV": -8.2}, "As 4p": {"electrons_per_atom": 5.0, "centre_eV": -0.33, "lower_mark_eV": -1.1, "upper_mark_eV": -0.1}, "I 5p": {"electrons_per_atom": 5.7, "centre_eV": -3.43, "lower_mark_eV": -3.9, "upper_mark_eV": -2.9}}, "shares_within_0.3_eV_of_the_valence_band_top_percent": {"As 4p": 42, "Rh 4d": 26, "Ba 5d": 22, "I 5p": 1, "the rest": 9}, "shares_within_0.3_eV_of_the_conduction_band_bottom_percent": {"Ba 5d": 78, "As 4p": 3, "Rh 4d": 3, "I 5p": 1, "the rest": 15}, "shares_of_the_highest_filled_state_percent": {"As 4p": 69, "Ba 5d": 25, "I 5p": 4, "the rest": 2}, "shares_of_the_lowest_empty_state_percent": {"Ba 5d": 84, "Rh 4d": 10, "the rest": 6}}, "ground_state": {"method": "r²SCAN+rVV10", "program": "our DFT code", "energy_above_hull_meV_per_atom": 0, "magnetic_order": "none"}, "notes_on_the_results": {"notes": ["The highest energy at which Ba 5p holds most of the states is −12.35 eV, and the next band begins 3.95 eV above that."]}, "run_times": {"this_property": ["Our DFT code, r²SCAN+rVV10 single point with density of states, 2 runs (16 atoms, 4×4×4 k-mesh, 7×7×7 k-mesh for the density of states): 44 to 75 s each on 16 vCPUs (Intel Xeon).", "Of these, the runs added for the analysis of the shells (methods run: r²SCAN+rVV10) used 20 vCPU-minutes.", "Of these, the runs added for the analysis of the band edges (methods run: r²SCAN+rVV10) used 12 vCPU-minutes.", "A calculation may also rest on runs that weren't added for it."]}}